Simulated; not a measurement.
{"property": "hyperfine couplings of a paramagnetic defect, as ESR and ENDOR would see them", "host": "θ-Al₂O₃", "formula": "Al2O3", "defect": "Mg on a site of Al next to Mg on a site of Al", "symbol": "Mg_Al–Mg_Al", "charge": 0, "spin_S": "1", "lies_on": "site 2 of Al's 2 kinds (6 O at a mean 1.93 Å in the crystal) and site 2 of Al's 2 kinds (6 O at a mean 1.93 Å in the crystal)", "method": "Every coupling is calculated by DFT, and not measured, in the plane-wave PAW program VASP 6.6.1 (a patched build), with the tensors as in Szász, Hornos, Marsman and Gali (Phys. Rev. B 88, 075202). Each is under its method's name: the screened hybrid HSE06; DD-PBE0, an unscreened hybrid with a share of 1/ε∞ = 0.332 of exact exchange (with ε∞ from r²SCAN in our DFT code); the meta-GGA r²SCAN; or the GGA PBEsol. With less exact exchange a trapped carrier tends to spread further. The cell has 190 sites, on r²SCAN's lattice from our DFT code, with the Γ point alone, a cutoff of 405 eV and the PAW files Al_GW, Mg_pv and O. The starting structure and the spin came from an earlier search over sites, shapes and spins, in r²SCAN and HSE06 in our DFT code. HSE06 relaxed it at that spin, aiming at forces under 0.05 eV/Å. Each method was then made self-consistent at that one structure and spin, from HSE06's orbitals. The contact term includes VASP's perturbative term for the core's polarisation at O, which VASP finds with a GGA's potential in every method. It leaves out the frozen core's polarisation at Al and Mg. No zero-field splitting is given, since this method can't give one for spins on heavier atoms or on separate anions. The calculation is scalar-relativistic, with no spin–orbit coupling, and so has no g shift and no orbital term. It has no vibrations either. Nuclear spins, moments and abundances are from EasySpin's table, after Stone (IAEA INDC(NDS)-0658 and 0650).", "lab_check": "For nuclei other than transition-metal guests' own, the method passed its check against 73 measured couplings of 45 centres: HSE06's median error in a coupling's size was 7%, with 65 within 30%. DD-PBE0's was 7%, r²SCAN's 10% and PBEsol's 19%. HSE06's median error in 16 measured quadrupole couplings' sizes was 8%, and 58 of 71 centres had the point group of their source's model. Signs weren't checked, and many of the measured values were read from abstracts or from others' tables. Another 8 measured centres have no finished calculation.", "known_error": "In tests in HSE06 on a few centres, the largest coupling of the atom with the most spin changed by up to 7% in a cell twice as large (5 centres, in SiC, AlN, Si₃N₄ and HfO₂), by up to 3% with a higher cutoff and finer grids (9 centres), and by under 1% when relaxed further (10). In the first two of those tests, weaker couplings changed by up to 11% and 6%. All of those were at the Γ point. For five more centres in smaller cells of InGaZnO₄, In₂O₃ and ZnO, three of them at a mean-value point, the higher cutoff and finer grids changed none by over 4%. In narrower gaps the spin reaches further, and the errors are larger: for Se⁺ in Si, in PBEsol, 512 sites on a mesh changed the nearest Si's coupling by about 20%, and a weaker one by over a factor of two. Each PAW file was tested on a few small radicals or free ions, against all-electron X2C in PySCF in the same functional, with the coupling's operator by our own code. Each isotope below has VASP's error in a for the worst test with s-like spin, and for the worst with pure p or d spin, whose a comes from polarisation alone, where there was such a test. Those errors are percentages of the all-electron HSE06 value, and a positive one lies on the side away from zero. With p or d spin, much of r²SCAN's and PBEsol's difference from HSE06 in a is this error in the core's treatment, so b and the atoms' spins compare the functionals more fairly. The field gradients weren't tested in that way. Quadrupole couplings of B, Zn, Ga, Ge and In may be somewhat off. Searching 61 defects again, with three times the random moves, found a lower state at 7 of their 183 stable charges (4%).", "definitions": "Couplings are for H = S·A·I, with the state's whole spin S, and include the sign of the isotope's magnetic moment. The isotropic part a is the contact term. The axial part b is half of the dipolar principal value of largest size, so an axial tensor has a + 2b along its axis and a − b across it. At g = 2, 28.0 MHz splits a line by 1 mT. Vzz is the electric field gradient's principal value of largest size, and η is |Vxx − Vyy|/|Vzz|. In the methods other than HSE06, b and Vzz are from the principal values whose axes lie nearest to HSE06's. An atom's spin is the net spin, in electrons, of all the space that is nearer to it than to any other atom, so a vacancy's is shared among its neighbours. The parts by angular momentum are those within its PAW sphere, which misses much of a diffuse orbital and can take in some of a neighbour's. Places are in Å from the defect's middle. They and the axes are in the Cartesian frame of the primitive cell below. A small v is a vacancy.", "notes": ["The quadrupole coupling of Al may be somewhat too small, through its PAW file."], "structure_in_HSE06": {"in_words": "One Mg lies on a 6-fold site of Al, with 6 O at 1.96 to 2.13 Å. One Mg lies on a 6-fold site of Al, with 6 O at 1.96 to 2.14 Å. Those two atoms are 2.87 Å apart.", "atoms_as_element_x_y_z_spin": ["Mg 0.87 0.66 0.93 0.00", "Mg -0.87 -0.66 -0.93 0.00", "O -2.77 -0.74 -1.38 0.03", "O 2.77 0.74 1.38 0.03", "O 0.47 -0.86 2.18 0.00", "O -0.47 0.86 -2.18 0.00", "O -1.05 0.90 0.40 0.03", "O 1.05 -0.90 -0.40 0.03", "O -0.57 -2.33 -2.22 0.80", "O 0.57 2.33 2.23 0.80", "O 1.00 2.33 -0.39 0.00", "O -0.99 -2.33 0.40 0.00"]}, "spin_on_all_atoms_by_element": {"HSE06": {"Al": -0.03, "Mg": -0.01, "O": 2.04}, "DD-PBE0": {"Al": -0.02, "Mg": -0.01, "O": 2.03}, "r²SCAN": {"Al": -0.04, "Mg": -0.01, "O": 2.04}, "PBEsol": {"Al": -0.02, "Mg": -0.01, "O": 2.03}}, "isotopes": {"²⁵Mg": {"I": "5/2", "γ/2π_MHz/T": -2.608, "Q_barn": 0.199, "natural_abundance_percent": 10.0, "tests_on_radicals": {"with s-like spin": {"all_electron_a_in_HSE06_MHz": -177, "VASP's_error_percent": {"HSE06": 0, "r²SCAN": -6, "PBEsol": 0}}, "VASP's_error_in_b_in_HSE06_percent": 1}}, "¹⁷O": {"I": "5/2", "γ/2π_MHz/T": -5.774, "Q_barn": -0.0256, "natural_abundance_percent": 0.038, "tests_on_radicals": {"with s-like spin": {"all_electron_a_in_HSE06_MHz": -275, "VASP's_error_percent": {"HSE06": 3, "r²SCAN": 15, "PBEsol": 6}}, "with pure p spin": {"all_electron_a_in_HSE06_MHz": -58.8, "VASP's_error_percent": {"HSE06": 5, "r²SCAN": 69, "PBEsol": 19}}, "VASP's_error_in_b_in_HSE06_percent": 2}}, "²⁷Al": {"I": "5/2", "γ/2π_MHz/T": 11.103, "Q_barn": 0.1466, "natural_abundance_percent": 100.0, "tests_on_radicals": {"with s-like spin": {"all_electron_a_in_HSE06_MHz": 640, "VASP's_error_percent": {"HSE06": -1, "r²SCAN": -5, "PBEsol": 0}}, "with pure p spin": {"all_electron_a_in_HSE06_MHz": -118, "VASP's_error_percent": {"HSE06": 4, "r²SCAN": 11, "PBEsol": -4}}, "VASP's_error_in_b_in_HSE06_percent": 0}}}, "about_the_shells": "No symmetry was imposed on the runs. The approximate point group has those of the crystal's operations that keep the nearby atoms within 0.07 Å (0.2 Å in a flexible network, if its bonds match), and the main spins and their couplings within 15%, in HSE06 or on a mesh if one was run. Spins and tensors are averaged over it, since the supercell and its k-point often have less symmetry than the defect. Where they split like nuclei by more than that, the group found is too low. A shell is the nuclei of one element that lie about as far from the defect's middle and whose principal values match within about 5% of the largest, by symmetry or by chance. Its values are their mean, and its place, neighbours and axis are those of one of them. Only the defect's own atoms, those with the most spin and the most strongly coupled are given, and none that lies nearly as close to the defect's image in the next cell. The values are for one frozen structure, whose spin can be gathered on fewer atoms than ESR finds. A real centre that hops or tunnels between like distortions shows their average, and one on another of the host's sites may differ.", "approximate_point_group": "Ci", "shells": [{"nucleus": "²⁵Mg", "count": 2, "role": "the defect's own", "place_Å": "0.87 0.66 0.93", "from_the_nearest_atom_with_the_most_spin_Å": 2.13, "neighbours": "6 O at 1.96 to 2.13 Å", "spin_on_each_atom": {"HSE06": -0.004, "DD-PBE0": -0.004, "r²SCAN": -0.004, "PBEsol": -0.003}, "spin_in_its_sphere_in_HSE06": {"s": -0.001, "p": -0.001, "d": -0.001}, "isotropic_a_MHz": {"HSE06": 0.97, "DD-PBE0": 0.89, "r²SCAN": 0.99, "PBEsol": 0.9}, "axial_b_MHz": {"HSE06": -0.16, "DD-PBE0": -0.16, "r²SCAN": -0.1, "PBEsol": -0.09}, "principal_values_in_HSE06_MHz": [1.14, 1.11, 0.65], "axis_of_b_in_HSE06": "-0.11 0.77 0.63", "quadrupole_coupling_eQVzz/h_MHz": {"HSE06": 8.7, "DD-PBE0": 8.97, "r²SCAN": 7.67, "PBEsol": 6.49}, "η_in_HSE06": 0.93}, {"nucleus": "¹⁷O", "count": 2, "role": "the one with the most spin in HSE06", "place_Å": "-0.57 -2.33 -2.22", "neighbours": "2 Al at 1.82 to 1.96 Å and 1 Mg at 2.13 Å", "spin_on_each_atom": {"HSE06": 0.804, "DD-PBE0": 0.863, "r²SCAN": 0.61, "PBEsol": 0.458}, "spin_in_its_sphere_in_HSE06": {"s": 0.012, "p": 0.646}, "isotropic_a_MHz": {"HSE06": -25.5, "DD-PBE0": -29.3, "r²SCAN": -37.7, "PBEsol": -9.77}, "core's_part_of_a_in_HSE06_MHz": 51.0, "axial_b_MHz": {"HSE06": -60.8, "DD-PBE0": -64.7, "r²SCAN": -46.7, "PBEsol": -33.9}, "principal_values_in_HSE06_MHz": [-147, 35.5, 35.3], "axis_of_b_in_HSE06": "1.00 0.06 -0.02", "quadrupole_coupling_eQVzz/h_MHz": {"HSE06": -13.8, "DD-PBE0": -15.0, "r²SCAN": -9.8, "PBEsol": -6.41}, "η_in_HSE06": 0.33}, {"nucleus": "¹⁷O", "count": 2, "place_Å": "-2.67 -3.62 -1.34", "from_the_nearest_atom_with_the_most_spin_Å": 2.61, "neighbours": "3 Al at 1.77 to 1.88 Å", "spin_on_each_atom": {"HSE06": 0.055, "DD-PBE0": 0.044, "r²SCAN": 0.067, "PBEsol": 0.068}, "spin_in_its_sphere_in_HSE06": {"s": 0.002, "p": 0.05}, "isotropic_a_MHz": {"HSE06": -5.66, "DD-PBE0": -6.0, "r²SCAN": -6.39, "PBEsol": -3.5}, "core's_part_of_a_in_HSE06_MHz": 4.02, "axial_b_MHz": {"HSE06": -5.01, "DD-PBE0": -4.16, "r²SCAN": -5.78, "PBEsol": -5.45}, "principal_values_in_HSE06_MHz": [-15.7, -0.68, -0.6], "axis_of_b_in_HSE06": "0.66 0.39 -0.64", "quadrupole_coupling_eQVzz/h_MHz": {"HSE06": 3.81, "DD-PBE0": 3.98, "r²SCAN": 3.29, "PBEsol": 3.03}, "η_in_HSE06": 0.37}, {"nucleus": "²⁷Al", "count": 2, "place_Å": "-0.97 -2.20 -4.00", "from_the_nearest_atom_with_the_most_spin_Å": 1.82, "neighbours": "4 O at 1.73 to 1.82 Å", "spin_on_each_atom": {"HSE06": -0.003, "DD-PBE0": -0.003, "r²SCAN": -0.004, "PBEsol": -0.002}, "spin_in_its_sphere_in_HSE06": {"s": -0.003, "p": -0.004, "d": 0.002}, "isotropic_a_MHz": {"HSE06": -11.4, "DD-PBE0": -11.9, "r²SCAN": -9.99, "PBEsol": -7.47}, "axial_b_MHz": {"HSE06": 0.73, "DD-PBE0": 0.79, "r²SCAN": 0.47, "PBEsol": 0.38}, "principal_values_in_HSE06_MHz": [-12.2, -12.1, -9.96], "axis_of_b_in_HSE06": "0.00 -0.02 1.00", "quadrupole_coupling_eQVzz/h_MHz": {"HSE06": 10.1, "DD-PBE0": 10.5, "r²SCAN": 8.66, "PBEsol": 8.1}, "η_in_HSE06": 0.37}, {"nucleus": "²⁷Al", "count": 2, "place_Å": "0.85 3.73 0.88", "from_the_nearest_atom_with_the_most_spin_Å": 1.96, "neighbours": "6 O at 1.87 to 1.96 Å", "spin_on_each_atom": {"HSE06": -0.006, "DD-PBE0": -0.006, "r²SCAN": -0.006, "PBEsol": -0.004}, "spin_in_its_sphere_in_HSE06": {"s": -0.002, "p": -0.003, "d": -0.001}, "isotropic_a_MHz": {"HSE06": -7.66, "DD-PBE0": -7.76, "r²SCAN": -6.82, "PBEsol": -5.46}, "axial_b_MHz": {"HSE06": 0.53, "DD-PBE0": 0.58, "r²SCAN": 0.33, "PBEsol": 0.25}, "principal_values_in_HSE06_MHz": [-8.25, -8.11, -6.61], "axis_of_b_in_HSE06": "0.20 0.73 -0.66", "quadrupole_coupling_eQVzz/h_MHz": {"HSE06": 5.05, "DD-PBE0": 5.38, "r²SCAN": 3.93, "PBEsol": 3.37}, "η_in_HSE06": 0.6}, {"nucleus": "¹⁷O", "count": 2, "place_Å": "-1.85 3.62 3.31", "from_the_nearest_atom_with_the_most_spin_Å": 2.95, "neighbours": "3 Al at 1.76 to 1.89 Å", "spin_on_each_atom": {"HSE06": 0.028, "DD-PBE0": 0.02, "r²SCAN": 0.042, "PBEsol": 0.046}, "spin_in_its_sphere_in_HSE06": {"s": 0.001, "p": 0.025}, "isotropic_a_MHz": {"HSE06": -2.5, "DD-PBE0": -2.38, "r²SCAN": -3.65, "PBEsol": -2.05}, "core's_part_of_a_in_HSE06_MHz": 2.06, "axial_b_MHz": {"HSE06": -2.61, "DD-PBE0": -2.02, "r²SCAN": -3.65, "PBEsol": -3.72}, "principal_values_in_HSE06_MHz": [-7.73, 0.12, 0.11], "axis_of_b_in_HSE06": "0.92 -0.30 -0.27", "quadrupole_coupling_eQVzz/h_MHz": {"HSE06": 2.6, "DD-PBE0": 2.73, "r²SCAN": 2.2, "PBEsol": 2.07}, "η_in_HSE06": 0.24}, {"nucleus": "¹⁷O", "count": 2, "place_Å": "1.05 -0.90 -0.40", "from_the_nearest_atom_with_the_most_spin_Å": 2.83, "neighbours": "2 Al at 1.75 to 1.92 Å and 2 Mg at 2.01 to 2.06 Å", "spin_on_each_atom": {"HSE06": 0.03, "DD-PBE0": 0.021, "r²SCAN": 0.045, "PBEsol": 0.046}, "spin_in_its_sphere_in_HSE06": {"s": 0.001, "p": 0.027}, "isotropic_a_MHz": {"HSE06": -1.58, "DD-PBE0": -1.56, "r²SCAN": -2.67, "PBEsol": -0.94}, "core's_part_of_a_in_HSE06_MHz": 2.21, "axial_b_MHz": {"HSE06": -2.81, "DD-PBE0": -2.14, "r²SCAN": -3.85, "PBEsol": -3.62}, "principal_values_in_HSE06_MHz": [-7.2, 1.27, 1.18], "axis_of_b_in_HSE06": "0.51 0.51 0.69", "quadrupole_coupling_eQVzz/h_MHz": {"HSE06": -1.95, "DD-PBE0": -2.02, "r²SCAN": -1.83, "PBEsol": -1.86}, "η_in_HSE06": 0.42}, {"nucleus": "¹⁷O", "count": 2, "place_Å": "-2.77 -0.74 -1.38", "from_the_nearest_atom_with_the_most_spin_Å": 2.85, "neighbours": "2 Al at 1.71 to 1.73 Å and 1 Mg at 1.96 Å", "spin_on_each_atom": {"HSE06": 0.026, "DD-PBE0": 0.018, "r²SCAN": 0.05, "PBEsol": 0.06}, "spin_in_its_sphere_in_HSE06": {"s": 0.001, "p": 0.024}, "isotropic_a_MHz": {"HSE06": -2.08, "DD-PBE0": -2.05, "r²SCAN": -3.53, "PBEsol": -1.81}, "core's_part_of_a_in_HSE06_MHz": 1.89, "axial_b_MHz": {"HSE06": -2.32, "DD-PBE0": -1.77, "r²SCAN": -3.93, "PBEsol": -4.35}, "principal_values_in_HSE06_MHz": [-6.72, 0.4, 0.09], "axis_of_b_in_HSE06": "0.68 -0.38 -0.63", "quadrupole_coupling_eQVzz/h_MHz": {"HSE06": 2.99, "DD-PBE0": 3.1, "r²SCAN": 2.37, "PBEsol": 2.04}, "η_in_HSE06": 0.33}], "agreement_between_methods": {"about": "Each is against HSE06. The overlap is 1 − Σ|s − s′|/Σ(|s| + |s′|) over all atoms, and is 1 where their spins are the same. The counts and the mean are over the shells above that have a principal value of 5 MHz or more in HSE06, and the mean is of the changes' sizes, in the principal value whose axis lies nearest to that of HSE06's largest.", "DD-PBE0": {"overlap_of_the_atoms'_spins": 0.94, "shells_with_the_same_sign_of_a": "7 of 7", "same_strongest_shell": true, "mean_change_in_the_largest_principal_value_percent": 11}, "r²SCAN": {"overlap_of_the_atoms'_spins": 0.81, "shells_with_the_same_sign_of_a": "7 of 7", "same_strongest_shell": true, "mean_change_in_the_largest_principal_value_percent": 30}, "PBEsol": {"overlap_of_the_atoms'_spins": 0.66, "shells_with_the_same_sign_of_a": "7 of 7", "same_strongest_shell": true, "mean_change_in_the_largest_principal_value_percent": 31}}, "host_crystal": {"space_group": "C2/m", "primitive_cell_Å": ["0.0000 2.9100 0.0000", "-1.3533 0.0000 5.4554", "5.9045 -1.4550 -0.0128"], "supercell_matrix": [[4, -1, 0], [1, -1, -2], [3, 2, 1]], "nearest_image_Å": 12.9}, "run_times": ["a rough start in PBEsol or PBEsol+U, an HSE06 relaxation, and the couplings in HSE06 and then in the three other methods, in VASP (190 atoms): 6,495 s on 16 vCPUs (AMD EPYC)."]}